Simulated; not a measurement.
{"formula": "TaAlGe", "space_group": "C2/c", "property": "optical response and colour of a metal", "method": {"name": "r²SCAN", "program": "dft", "known_error": "In our tests on 21 metals, its reflectance near 633 nm missed the measured one by 4 percentage points in the median, but by 19 to 28 in copper, TiN and AuAl₂, and in an earlier test by 38 in VN."}, "notes": ["The spectrum is that of independent particles, without local fields or spin–orbit coupling. The free electrons' damping isn't calculated, but taken as 0.1 eV. The transitions between bands are smeared by 0.1 eV, and their lifetimes, which would smooth peaks and dips, are left out.", "A reflectance is a flat surface's at normal incidence, and the colour is that of its mirror reflection in daylight. They and ε are means over polarisations. The film is free-standing and has that mean ε, and the sunlight is AM1.5G. The sphere is far smaller than the wavelength, and a value for a range is a mean over photon energy.", "The lowest plasmon is taken as the first energy at which ε₁ rises through zero with an ε₂ under 2, or under 5 if that zero is sharp. The strongest peak of energy loss can lie far higher. Over 8 eV ε₁ often grazes zero, so the plasmon can be many eV wide, and another zero could have counted. Its energy hasn't been tested against measurement."], "caution": "The crystal's structure or ground state is in some doubt; see the notes after the results.", "values": {"unscreened_plasma_energy_of_free_electrons_eV": 4.47, "least_unscreened_plasma_energy_over_polarisations_eV": 4.36, "polarisation_of_plasmon_and_onset": "none, as they are those of the mean ε", "lowest_plasmon_eV": 18.99, "interband_onset_eV": null, "reflectance_percent": {"450 nm": 45, "550 nm": 49, "633 nm": 50, "650 nm": 50}, "permittivity_at_633_nm": {"ε1": 7.5, "ε2": 20}, "interband_ε2": {"0.5 eV": 29, "0.75 eV": 22, "1 eV": 19, "1.25 eV": 21, "1.5 eV": 22, "2 eV": 20, "3 eV": 14, "5 eV": 18}, "colour_CIELAB": {"L*": 75, "a*": -1, "b*": 4, "C*": 4}, "sunlight_absorbed_by_an_opaque_piece_percent": 49, "daylight_through_a_10_nm_film_percent": 23, "width_of_hyperbolic_range_eV": 0.0, "absorption_of_a_small_sphere_in_water_um2_per_um3": {"400 to 700 nm": 11, "700 to 1350 nm": 5.2}, "mean_interband_ε2_from_800_to_2500_nm": 22}, "structure": {"cell": {"a": 5.069, "b": 8.555, "c": 5.116, "beta": 119.11}, "sites": [["Ta", "4e", 0, 0.1156, 0.25], ["Al", "4e", 0, 0.7769, 0.25], ["Ge", "4e", 0, 0.4467, 0.25]], "relaxed_in": "r²SCAN", "starting_structure": "a calculated one from the Alexandria database"}, "ground_state": {"method": "r²SCAN", "program": "dft", "energy_above_hull_meV_per_atom": 99, "magnetic_order": "none"}, "notes_on_the_results": {"notes": ["The free electrons' plasma energy is 4.47 eV (4.6 at 45° from c, 4.4 along b and 4.4 at 16° from a). The mean ε₁ first rises through zero at 0.92 eV, but with an ε₂ of 22 that is too damped to count as a plasmon. The lowest zero that is sharp, or has little loss, is the plasmon at 18.99 eV.", "Up to 8 eV, the mean ε₂ of the transitions between bands has a local peak of 20 at 4.0 eV. It is already over 1 at 0.3 eV, the lowest energy that is looked at, so no onset is given. A clear window, in which it stays under 1 just above the plasmon, is looked for only where the plasmon lies under 5 eV.", "At 633 nm, depending on the polarisation, the reflectance runs from 45 to 52%, a contrast of 7 points.", "Between 0.5 and 5 eV, a small sphere of it in water absorbs with its most prominent peak at 3.04 eV, where its cross-section for each volume is 16 μm² per μm³ and ε is 4.7 + 15i for the polarisation that absorbs most. By 5 eV that cross-section has risen further, to 29. The sphere's plasmon needs ε₁ near −3.5 and a small ε₂.", "From 4.10 eV to 5.34 eV, ε₁ is negative for one polarisation and positive for another, and that is the widest of several such stretches. But to count as hyperbolic it has to be larger in size than ε₂ in both, and no such range is 0.05 eV wide. Within that stretch it comes nearest at 4.69 eV, where ε is −4.2 + 19i at 11° from c and 5.3 + 24i at 41° from a.", "The remaining notes are on the crystal's structure and ground state.", "Another structure of this formula, one from OQMD in space group Fdd2, lies 82 meV per atom below the crystal."]}, "run_times": {"this_property": ["r²SCAN single point with independent-particle optics (6 atoms, 9×9×9 k-mesh, 71 bands, k·p interpolation between the k-points): 2.1 min on 4 vCPUs (Intel Xeon)."]}}